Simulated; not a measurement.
{"formula": "BaAl4O7", "space_group": "C2/c", "property": "Seebeck coefficient against doping and temperature", "of": {"carriers": "holes"}, "method": {"name": "Boltzmann equation at a constant relaxation time, on HSE06's bands with spin–orbit coupling, as our own script fitted them to its levels and r²SCAN's", "program": "The DFT code and BoltzTraP2 26.3.1", "known_error": "In our only tests with gaps over 1 eV in r²SCAN, on three oxides and TiCoSb, whose gaps reach 2.2 eV, it fell short of all 14 measured coefficients, typically by a third."}, "notes": ["BoltzTraP2 interpolated the bands from 328 k-points that symmetry leaves distinct, and misses further points near the edges by about 1 meV.", "Each mass is that of one parabolic band with as many holes and the same conductivity or Seebeck coefficient.", "While one sign of carrier conducts, the coefficient depends on how the relaxation time changes with energy, and not on its length. The second set of values has scattering in proportion to the density of states, which in doped crystals missed measurements by more, nearly always falling short, and sometimes had the wrong sign.", "The highest power factor is sought among the dopings of 10¹⁷ to 10²¹ per cm³ that give the coefficient the carriers' own sign, and leave the Fermi level within 0.5 eV of the gap.", "Doping only moves the Fermi level in the static crystal's bands, which is crude at 10²¹ per cm³. Phonon drag and polarons are left out, and whether the crystal can be so doped or so heated isn't calculated.", "The remaining notes are on the crystal's structure and ground state.", "The gap in r²SCAN is typically 20 to 30% too narrow, by our tests."], "caution": "Some of these results are doubtful; see the notes after them.", "structure": {"cell": {"a": 13.201, "b": 9.247, "c": 5.614, "beta": 104.46}, "sites": [["Ba", "4e", 0, 0.1977, 0.25], ["Al", "8f", 0.1239, 0.4351, 0.7849], ["Al", "8f", 0.1736, 0.085, 0.7943], ["O", "4e", 0, 0.4934, 0.25], ["O", "8f", 0.1246, 0.0287, 0.0413], ["O", "8f", 0.1336, 0.2582, 0.6976], ["O", "8f", 0.1878, 0.4488, 0.1092]], "relaxed_in": "r²SCAN", "starting_structure": "a guess, made by putting other elements into another crystal's structure, and relaxing or resizing it with learned potentials"}, "values": {"net_doping_per_cm3": [1e+18, 1e+19, 1e+20, 1e+21], "seebeck_coefficient_microvolt_per_K": {"300 K": [681, 482, 282, 65], "600 K": [711, 512, 312, 99], "900 K": [727, 529, 329, 118]}, "seebeck_coefficient_with_scattering_by_density_of_states_microvolt_per_K": {"300 K": [722, 523, 322, 98], "600 K": [750, 552, 351, 134], "900 K": [764, 565, 365, 150]}, "seebeck_coefficient_by_axis_microvolt_per_K": {"best conducting": {"300 K": [681, 482, 282, 65], "600 K": [711, 512, 312, 99], "900 K": [727, 529, 329, 118]}, "second": {"300 K": [604, 405, 204, 69], "600 K": [647, 449, 305, 114], "900 K": [743, 552, 355, 172]}, "third": {"300 K": [640, 441, 244, 12], "600 K": [700, 503, 249, 56], "900 K": [712, 535, 347, 255]}}, "conductivity_over_relaxation_time_1e18_per_ohm_m_s": {"300 K": [0.015, 0.15, 1.5, 15], "600 K": [0.015, 0.15, 1.5, 14], "900 K": [0.014, 0.14, 1.4, 14]}, "conductivity_over_relaxation_time_by_axis_1e18_per_ohm_m_s": {"best conducting": {"300 K": [0.045, 0.45, 4.5, 44], "600 K": [0.044, 0.44, 4.4, 43], "900 K": [0.043, 0.43, 4.3, 42]}, "second": {"300 K": [1.4e-05, 0.00014, 0.0013, 0.0064], "600 K": [7.9e-06, 7.9e-05, 0.00074, 0.007], "900 K": [7.5e-06, 7.5e-05, 0.00075, 0.0078]}, "third": {"300 K": [9.5e-06, 9.4e-05, 0.00089, 0.0047], "600 K": [7.6e-06, 7.6e-05, 0.00074, 0.0043], "900 K": [6.2e-06, 6.3e-05, 0.00061, 0.0049]}}, "fermi_level_below_the_valence_band_top_eV": {"300 K": [-0.16, -0.1, -0.04, 0.06], "600 K": [-0.35, -0.23, -0.1, 0.07], "900 K": [-0.54, -0.36, -0.18, 0.06]}, "conductivity_mass_in_electron_masses": {"300 K": [1.9, 1.9, 1.9, 1.9], "600 K": [1.9, 1.9, 1.9, 2.0], "900 K": [1.9, 1.9, 2.0, 2.0]}, "seebeck_mass_in_electron_masses": {"300 K": [4.3, 4.3, 4.1, 2.2], "600 K": [2.7, 2.7, 2.6, 1.8], "900 K": [2.0, 2.0, 2.0, 1.5]}, "highest_power_factor_over_relaxation_time_1e10_W_per_m_K2_s": {"300 K": 15, "600 K": 21, "900 K": 24}, "doping_at_that_power_factor_per_cm3": {"300 K": 3e+20, "600 K": 4e+20, "900 K": 5e+20}, "seebeck_coefficient_at_that_power_factor_microvolt_per_K": {"300 K": 188, "600 K": 188, "900 K": 188}, "gap_of_these_bands_eV": 5.41}, "ground_state": {"method": "r²SCAN", "program": "dft", "energy_above_hull_meV_per_atom": 17, "magnetic_order": "none"}, "notes_on_the_results": {"notes": ["The bands are r²SCAN's, corrected by a fit to HSE06's own levels at 36 k-points. Near the edges the fit misses a point that is left out of it by about 1 meV, on average.", "The bands have a gap of 5.41 eV, against a gap of 4.35 eV in r²SCAN with spin–orbit coupling.", "Within 0.3 eV of their top, the valence bands have maxima at the zone-boundary point k = (1, 0, 0) (one valley). Here k is in the reciprocal axes of the conventional cell. Valleys with a barrier of under 15 meV between them count as one.", "The values without an axis are for grains of all orientations side by side. In so low a symmetry the axes are the conductivity's principal ones, which are found anew at each doping and temperature. It can conduct under 5% as well along the second and along the third as it does at best, so the coefficient there is of little use."]}, "run_times": {"this_property": ["r²SCAN+SOC single point with band energies, 7 runs (24 atoms, 32 k-points): from 16 s (bands at 6 k-points) to 48 s (bands at 66 k-points) on 16 vCPUs (AMD EPYC), summing to 4.4 min.", "Gaussian-process model of a hybrid's correction to the bands, 3 runs: 1 to 2 s each on 4 vCPUs (AMD EPYC), summing to 5 s.", "HSE06+SOC single point with band energies, 2 runs (24 atoms, 12 k-points, light settings): 2.0 min (bands at 12 k-points) and 2.3 min (bands at 18 k-points) on 16 vCPUs (AMD EPYC).", "BoltzTraP2, band interpolation and Boltzmann transport (24 atoms, 7 bands, 328 irreducible k-points): 5 s on 4 vCPUs (AMD EPYC).", "BoltzTraP2, band interpolation and search for valleys (24 atoms, 7 bands, 328 irreducible k-points): 2 s on 4 vCPUs (AMD EPYC).", "Together these used 2.3 vCPU-hours."]}}